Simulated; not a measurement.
{"formula": "Fe2RhSi", "space_group": "P4mm", "property": "plasma frequency and Fermi velocity", "method": {"name": "r²SCAN", "program": "The DFT code and BoltzTraP2 26.3.1", "known_error": "In our tests on 28 metals, its plasma frequencies missed the measured ones by 13% in the median and were mostly too high, most of all in the magnets Fe and FeSn, at 1.7 and 2.6 times the measured."}, "notes": ["BoltzTraP2 interpolated the bands from 369 irreducible k-points. The sums over the Fermi surface are at 300 K, without spin–orbit coupling. The plasma frequency is Drude's, unscreened. All electrons are taken to have one mean free path λ, which isn't calculated. Correlations that make electrons heavier are left out.", "These are the figures of the magnetic order that is given, and can change much with that order.", "The remaining notes are on the crystal's structure and ground state.", "r²SCAN puts the magnetic metals Cr, Fe and Co too low in energy beside many of their compounds, so one that has been made can seem unstable, most of all where that element is among its competing phases.", "r²SCAN can give a metal moments that are too large, or that the real one lacks, and can choose the wrong order."], "values": {"plasma_frequency_eV": 4.25, "rms_fermi_velocity_1e5_m_per_s": 5.2, "resistivity_times_mean_free_path_1e-16_ohm_m2": 16.3, "lowest_plasma_frequency_eV": 3.71, "highest_plasma_frequency_eV": 4.5, "resistivity_times_mean_free_path_along_best_axis_1e-16_ohm_m2": 14.8, "resistivity_times_mean_free_path_along_worst_axis_1e-16_ohm_m2": 20.5, "spin_polarisation_of_current_percent": 63}, "structure": {"cell": {"a": 2.895, "c": 5.718}, "sites": [["Fe", "1a", 0, 0, 0], ["Fe", "1b", 0.5, 0.5, 0.2296], ["Rh", "1a", 0, 0, 0.5218], ["Si", "1b", 0.5, 0.5, 0.7706]], "relaxed_in": "r²SCAN", "starting_structure": "a calculated one from the Alexandria database"}, "ground_state": {"method": "r²SCAN", "program": "dft", "energy_above_hull_meV_per_atom": 92, "magnetic_order": "ferromagnetic"}, "notes_on_the_results": {"notes": ["The plasma frequency is 4.50 eV in the ab plane and 3.71 along c, with a root mean square of 4.25.", "The resistivity times λ is 14.8 × 10⁻¹⁶ Ω m² in the ab plane and 20.5 along c, with a harmonic mean of 16.3.", "The mean plasma frequency is 3.84 eV for the majority spin and 1.82 eV for the minority spin, which add in squares. In these sums the two spins have 0.22 and 0.09 states per eV and atom, with root-mean-square velocities of 5.60 and 4.10 × 10⁵ m/s. With one relaxation time, the current's spin polarisation is 63%, in favour of the majority spin.", "The remaining notes are on the crystal's structure and ground state.", "The crystal lies 92 meV per atom above another structure of this formula, one from our own calculations in space group P4/nmm."]}, "run_times": {"this_property": ["r²SCAN single point with band energies (4 atoms, 4,096 k-points, bands at 147 k-points, spin-polarised): 73 s on 4 vCPUs (Intel Xeon).", "r²SCAN single point with band energies, 2 runs (4 atoms, 4,096 k-points, spin-polarised): 8 s (bands at 320 k-points) and 25 s (bands at 369 k-points) on 16 vCPUs.", "BoltzTraP2, band interpolation and Boltzmann transport, 2 runs (4 atoms, 10 bands): 12 s (147 irreducible k-points) and 15 s (369 irreducible k-points) on 4 vCPUs (AMD EPYC).", "Together these used 15 vCPU-minutes."]}}